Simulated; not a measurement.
{"formula": "Cu6FeTiSe8", "space_group": "P-42m", "property": "magnetocrystalline anisotropy and orbital moments", "method": {"name": "r²SCAN with spin–orbit coupling, in the projected form, by second variation, summed by tetrahedra", "program": "dft", "known_error": "On 20 ferromagnetic metals in our tests, given their measured structures and orders, it had the measured easy direction for 16 and the anisotropy constant within a factor of two for 10, but another order can reverse its sign. r²SCAN has no unique form for spins that can tilt. On 60 random magnets with small cells, in the DFT code but with smearing, older PAW data and coarser k-meshes, the spin–orbit part in its multicollinear form, which we trust less, differed from the projected form's by a median of 21%, and had the other sign for 6. In the projected form, second variation came within 10% of self-consistent runs for 56 of the 58 of those that had both."}, "notes": ["The anisotropy is for 0 K, and includes the dipolar energy. We haven't tested the orbital moments against measurements.", "An element's sites are numbered as they come in the structure.", "The remaining notes are on the crystal's structure and ground state.", "Without a U, r²SCAN can turn an insulating sulfide or selenide with moments into a metal, as r²SCAN did GaV₄S₈ in our tests, though most such metals had no gap in HSE06 either.", "r²SCAN can give a metal moments that are too large, or that the real one lacks, and can choose the wrong order."], "values": {"anisotropy_constant_MJ_per_m3": 0.19, "anisotropy_energy_meV_per_magnetic_atom": 0.42, "easy_axis": "c", "direction_is_clear_of_the_k_point_error": true, "spin_magnetisation_T": 0.07, "orbital_moments_μB": {"spins along c": {"Cu1": 0.004, "Cu2": 0.007, "Cu3": 0.006, "Fe": 0.072, "Ti": -0.002, "Se1": 0.009, "Se2": 0.002}, "spins along a": {"Cu1": 0.005, "Cu2": 0.004, "Cu3": 0.005, "Fe": 0.07, "Ti": -0.006, "Se1": 0.009, "Se2": 0.002}}}, "structure": {"cell": {"a": 5.602, "c": 11.108}, "sites": [["Cu", "2e", 0.5, 0, 0], ["Cu", "2f", 0.5, 0, 0.5], ["Cu", "2g", 0, 0, 0.2467], ["Fe", "1a", 0, 0, 0], ["Ti", "1c", 0, 0, 0.5], ["Se", "4n", 0.2451, 0.2451, 0.1207], ["Se", "4n", 0.2487, 0.2487, 0.626]], "relaxed_in": "r²SCAN", "starting_structure": "a calculated one, made by putting other elements into a structure from the Materials Project or the Crystallography Open Database and relaxing it with the learned potential PET-OMat"}, "ground_state": {"method": "r²SCAN", "program": "dft", "energy_above_hull_meV_per_atom": 0, "magnetic_order": "ferromagnetic"}, "notes_on_the_results": {"notes": ["Spin–orbit coupling is added to the collinear state by second variation. In r²SCAN the spin moments within atomic spheres are Cu1 −0.09, Cu2 −0.08, Cu3 −0.09, Fe 2.99, Ti −0.03, Se2 −0.04 μB.", "The easy axis is c. Spins at right angles to it, along a, cost 0.42 meV per magnetic atom more, so K = 0.192 MJ/m³, to within about 0.037 from the k-points and how they are summed.", "In meV per magnetic atom, the energy along a less that along c is made of +0.269 from spin–orbit coupling in second variation with smearing, +0.160 from removing the smearing and −0.012 from the dipolar fields between the atoms (without a sample's shape). Half the change in each element's spin–orbit energy is Cu −0.014, Fe +0.089, Ti +0.005, Se +0.177. That splits what two elements cause together equally between them, and would add up to the first part if second order were exact. The shares leave out what removing the smearing adds, so they are at best a rough guide to which element causes the anisotropy.", "Orbital moments are means over a site's atoms, projected on orthogonalised (Löwdin) atomic orbitals, in second variation, and positive where parallel to the atom's spin.", "The anisotropy field 2|K|/M would be 6.5 T and the hardness 6.65, but no field, magnetic hardness or energy product is given as a value where μ₀M is under 0.2 T.", "The dipolar part is summed over the spin density of the run without spin–orbit coupling. It leaves out each atom's field on itself, taking an atom to be all the points that lie nearest to it.", "In its projected form, r²SCAN sees the spin density only along the direction that is being tested, so a tilt of the spins away from that direction has no exchange field.", "The finest k-mesh has 1,024 points. The directions' energies are summed on it by tetrahedra, which have no smearing but converge more slowly with the k-mesh. The density, the spin and orbital moments and the elements' shares have a Gaussian smearing of 0.1 eV. The PAW data and the cutoff, of 561 eV, are the defaults of the DFT code."]}, "run_times": {"this_property": ["r²SCAN single point (16 atoms, 128 k-points, spin-polarised): 31 s on 8 vCPUs (Intel Xeon).", "NumPy and SciPy, dipolar sum over the spin density: 7 s on 8 vCPUs (Intel Xeon).", "r²SCAN single point with force-theorem magnetic anisotropy, continued from the converged state, 2 runs (16 atoms, 128 k-points, spin-polarised): 87 s and 4.2 min (1,024-point k-mesh for the non-self-consistent bands) on 8 vCPUs (Intel Xeon).", "Together these used 51 vCPU-minutes."]}}